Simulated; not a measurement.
{"formula": "HfNiBC", "space_group": "P4/nmm", "property": "Bader charges", "method": {"name": "r²SCAN, with Bader's analysis of the density", "program": "our DFT code", "known_error": "In our tests on over 100 crystals, our DFT code's and VASP's mean charges of an element differed by 0.01 e in the median, and by about 0.3 e at most, in perchlorates, where our DFT code's match a calculation with all the electrons."}, "notes": ["A Bader charge is not an oxidation state: in a salt it's usually smaller, and in an alloy it also counts how the atoms share the space.", "Our own script averages the atoms' charges, and gives any maximum of the density on a bond between two like atoms of a non-metal or metalloid to those atoms.", "Electrons between the atoms, as in an electride, count as an atom's unless the density has a maximum there.", "The values leave out spin–orbit coupling."], "structure": {"origin_choice": 2, "cell": {"a": 3.342, "c": 7.454}, "sites": [["Hf", "2c", 0.25, 0.25, 0.3422], ["Ni", "2a", 0.75, 0.25, 0], ["B", "2c", 0.25, 0.25, 0.8388], ["C", "2c", 0.25, 0.25, 0.6346]], "relaxed_in": "r²SCAN", "starting_structure": "a calculated one from the Alexandria database"}, "values": {"mean_charges_e": {"Hf": 2.08, "Ni": -0.17, "B": 0.41, "C": -2.32}, "mean_basin_volumes_Å3": {"Hf": 11.3, "Ni": 10.8, "B": 6.3, "C": 13.1}}, "ground_state": {"method": "r²SCAN", "program": "our DFT code", "energy_above_hull_meV_per_atom": 32, "magnetic_order": "none"}, "run_times": {"this_property": ["Our DFT code, r²SCAN single point with Bader charges (8 atoms, 1,024 k-points): 49 s on 4 vCPUs (AMD EPYC)."]}}